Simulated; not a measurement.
{"formula": "HgGa4As4Se", "space_group": "R3m", "property": "Seebeck coefficient against doping and temperature", "of": {"carriers": "holes"}, "method": {"name": "Boltzmann equation at a constant relaxation time, on r²SCAN's bands with spin–orbit coupling and without rVV10", "program": "The DFT code and BoltzTraP2 26.3.1", "known_error": "In our tests on 18 doped crystals with gaps under 1 eV in r²SCAN, it missed 76 measured coefficients by 24 μV/K in the median, and nine in ten by under 100. Our checks add no k-points between the lines that a note describes, so a value can occasionally be off by several times what they show, above all where many bands cross near an edge, as in a supercell."}, "notes": ["Each mass is that of one parabolic band with as many holes and the same conductivity or Seebeck coefficient. Those are of the holes alone, and count the undoped crystal's own among them.", "The values without an axis are for grains of all orientations side by side.", "While one sign of carrier conducts, the coefficient depends on how the relaxation time changes with energy, and not on its length. The second set of values has scattering in proportion to the density of states, which in doped crystals missed measurements by more, nearly always falling short, and sometimes had the wrong sign.", "Doping only moves the Fermi level in the static crystal's bands, which is crude at 10²¹ per cm³. Phonon drag and polarons are left out, and whether the crystal can be so doped or so heated isn't calculated.", "The remaining notes are on the crystal's structure and ground state.", "Without spin–orbit coupling, a narrow gap in r²SCAN+rVV10 of a compound of Sb, Te, Hg or Tl can be too wide as well as too narrow.", "With spin–orbit coupling a gap in r²SCAN+rVV10 is usually too narrow, so it needn't be nearer the real one than the gap without."], "caution": "Some of these results are doubtful; see the notes after them.", "values": {"net_doping_per_cm3": [1e+18, 1e+19, 1e+20, 1e+21], "seebeck_coefficient_microvolt_per_K": {"300 K": [366, 197, 87, 37], "600 K": [483, 321, 162, 72], "900 K": [-65, 374, 223, 104]}, "seebeck_coefficient_with_scattering_by_density_of_states_microvolt_per_K": {"300 K": [255, 83, 31, 15], "600 K": [-36, 194, 70, 30], "900 K": [-308, -125, 106, 46]}, "seebeck_coefficient_by_axis_microvolt_per_K": {"a": {"300 K": [365, 196, 86, 35], "600 K": [489, 320, 160, 68], "900 K": [2, 378, 221, 98]}, "c": {"300 K": [386, 206, 97, null], "600 K": [423, 332, 173, null], "900 K": [-272, 335, 249, null]}}, "conductivity_over_relaxation_time_1e18_per_ohm_m_s": {"300 K": [0.074, 0.62, 3.8, 26], "600 K": [0.046, 0.43, 3.5, 26], "900 K": [0.13, 0.36, 3.2, 26]}, "conductivity_over_relaxation_time_by_axis_1e18_per_ohm_m_s": {"a": {"300 K": [0.1, 0.85, 5.2, 34], "600 K": [0.062, 0.59, 4.7, 34], "900 K": [0.14, 0.49, 4.3, 33]}, "c": {"300 K": [0.017, 0.15, 0.98, null], "600 K": [0.013, 0.11, 0.94, null], "900 K": [0.092, 0.11, 0.92, null]}}, "undoped_seebeck_coefficient_microvolt_per_K": {"300 K": -628, "600 K": -349, "900 K": -245}, "undoped_seebeck_coefficient_with_scattering_by_density_of_states_microvolt_per_K": {"300 K": -796, "600 K": -384, "900 K": -246}, "undoped_seebeck_coefficient_by_axis_microvolt_per_K": {"a": {"300 K": -561, "600 K": -316, "900 K": -219}, "c": {"300 K": -803, "600 K": -428, "900 K": -306}}, "undoped_conductivity_over_relaxation_time_1e18_per_ohm_m_s": {"300 K": 7.9e-05, "600 K": 0.025, "900 K": 0.21}, "undoped_conductivity_over_relaxation_time_by_axis_1e18_per_ohm_m_s": {"a": {"300 K": 8.5e-05, "600 K": 0.026, "900 K": 0.22}, "c": {"300 K": 6.6e-05, "600 K": 0.022, "900 K": 0.19}}, "undoped_carriers_of_each_sign_per_cm3": {"300 K": 120000000000000.0, "600 K": 4.8e+16, "900 K": 5e+17}, "fermi_level_below_the_valence_band_top_eV": {"300 K": [-0.04, 0.02, 0.13, 0.39], "600 K": [-0.17, -0.05, 0.1, 0.38], "900 K": [-0.31, -0.15, 0.05, 0.37]}, "conductivity_mass_in_electron_masses": {"300 K": [0.38, 0.46, 0.74, 1.1], "600 K": [0.63, 0.66, 0.81, 1.1], "900 K": [0.79, 0.8, 0.89, 1.1]}, "seebeck_mass_in_electron_masses": {"300 K": [0.37, 0.43, 0.66, 1.2], "600 K": [0.58, 0.6, 0.73, 1.2], "900 K": [0.75, 0.76, 0.84, 1.3]}, "highest_power_factor_over_relaxation_time_1e10_W_per_m_K2_s": {"300 K": 3.4, "600 K": 13, "900 K": 28}, "doping_at_that_power_factor_per_cm3": {"300 K": 1e+21, "600 K": 1e+21, "900 K": 1e+21}, "seebeck_coefficient_at_that_power_factor_microvolt_per_K": {"300 K": 37, "600 K": 72, "900 K": 104}, "with_a_coefficient_of_at_least_100_microvolt_per_K": {"highest_power_factor_over_relaxation_time_1e10_W_per_m_K2_s": {"300 K": 3.0, "600 K": 11}, "doping_at_that_power_factor_per_cm3": {"300 K": 6e+19, "600 K": 4e+20}, "seebeck_coefficient_at_that_power_factor_microvolt_per_K": {"300 K": 110, "600 K": 101}}, "gap_of_these_bands_eV": 0.47}, "structure": {"cell": {"a": 4.026, "c": 50.365}, "sites": [["Hg", "3a", 0, 0, 0], ["Ga", "3a", 0, 0, 0.1949], ["Ga", "3a", 0, 0, 0.3992], ["Ga", "3a", 0, 0, 0.5925], ["Ga", "3a", 0, 0, 0.7971], ["As", "3a", 0, 0, 0.0503], ["As", "3a", 0, 0, 0.2436], ["As", "3a", 0, 0, 0.4479], ["As", "3a", 0, 0, 0.8457], ["Se", "3a", 0, 0, 0.6402]], "relaxed_in": "r²SCAN+rVV10", "starting_structure": "a calculated one, made by putting other elements into a structure from the Materials Project or the Crystallography Open Database and relaxing it with the learned potential PET-OMat"}, "ground_state": {"method": "r²SCAN+rVV10", "program": "dft", "energy_above_hull_meV_per_atom": 17, "magnetic_order": "none"}, "notes_on_the_results": {"notes": ["The undoped crystal's own electrons and holes change the coefficient by 10 μV/K or more up to 10¹⁸ per cm³ at 600 K and up to 10¹⁹ at 900 K, and the second set's often at heavier doping and lower temperature too. Those values, of which some even have their sign reversed, hang on the gap, and on giving electrons and holes the same relaxation time. r²SCAN usually makes a gap too narrow. HSE06 gives these bands a gap of 0.90 eV.", "The bands have a gap of 0.47 eV, against a gap of 0.58 eV without spin–orbit coupling.", "The sums count the calculated bands' states within 1.2 eV of the band edges, with BoltzTraP2's limit on the Fermi function's argument (fd._FD_XMAX) set to 60. For the second set, our script finds the mean squared velocity at each energy in bins of 0.005 meV, on up to eight randomly shifted k-meshes.", "BoltzTraP2 interpolated the bands from 555 k-points that symmetry leaves distinct, and misses further points near the edges by about 1 meV. The crystal's lattice planes lie up to 16.8 Å apart, so each k-point near a band edge was put on a line of 16 across the zone, at right angles to those planes. As a check, the sums were repeated with lines of half as many, and with a Fourier series that is smoother from one line to the next, each time with other random shifts. That changes the given tables of Seebeck coefficients and conductivities by 3% or less, with a coefficient's size taken as at least 86 μV/K and at most 500. Any that it changes by over 5%, or doesn't give, is null, as is an axis's coefficient wherever its conductivity is. So is any mass or power factor that rests on one, or itself changes by over 10%, or whose best doping isn't settled.", "The undoped values hang on the gap, and the coefficient above all on the assumption that electrons and holes have the same relaxation time. At 300 and 600 K they hold only for a perfect crystal, since a real one's defects can outnumber so few carriers.", "The highest power factor is sought among the dopings of 10¹⁷ to 10²¹ per cm³ that give the coefficient the carriers' own sign, and leave the Fermi level within 0.5 eV of the gap. At 300, 600 and 900 K it is still rising at one of those limits. At 300 and 600 K its coefficient is under 100 μV/K in size, so the carriers' own conduction of heat would leave a poor thermoelectric."]}, "run_times": {"this_property": ["r²SCAN single point, 2 runs (10 atoms): 11 s (49 k-points) and 15 s (196 k-points) on 4 vCPUs (AMD EPYC).", "r²SCAN single point with band energies (10 atoms, 121 k-points, bands at 88 k-points): 20 s on 16 vCPUs (AMD EPYC).", "r²SCAN single point with band energies (10 atoms, 121 k-points, bands at 3 k-points): 15 s on 4 vCPUs (AMD EPYC).", "r²SCAN+SOC single point with band energies, 6 runs (10 atoms, 100 k-points): from 20 s (bands at 12 k-points) to 5.0 min (bands at 236 k-points) on 16 vCPUs, summing to 11 min.", "BoltzTraP2, band interpolation and Boltzmann transport, 3 runs (10 atoms, 24 bands): from 42 s to 51 s (both of those: 555 irreducible k-points) on 4 vCPUs (Intel Xeon), summing to 2.4 min.", "Together these used 3.3 vCPU-hours."]}}